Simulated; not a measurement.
{"formula": "ZrCrGe", "space_group": "Pnma", "property": "relaxed structure and formation energy", "method": {"name": "r²SCAN", "program": "dft", "known_error": "On magnetic metals in our tests, it missed measured formation enthalpies by 0.08 eV per atom and volumes by 2% on average. Its competing phases and elements may have used any of our builds. Put on one zero, their energies agreed within 0.13 meV per atom in nine of ten, but about one magnetic run in fifty ended in another state."}, "notes": ["A learned potential took the relaxation's first steps, and DFT finished it. No distortion of lower symmetry was looked for, except any that an order of spins or orbitals brings, so the crystal may be unstable against one.", "The hull is built from a list of measured and predicted phases of these elements, in the same method. Most of those were relaxed by a learned potential and then loosely by DFT, which in a few left the potential's cell as it was.", "In our tests the cohesive energies of 22 transition metals missed by 0.4 eV per atom on average, and a compound carries its elements' errors in proportion.", "The states at the Fermi level are averaged over about 0.1 eV.", "The formation energy is relative to ω-Zr (lower in r²SCAN than its usual form), antiferromagnetic bcc Cr and diamond Ge.", "r²SCAN puts the magnetic metals Cr, Fe and Co too low in energy beside many of their compounds, so one that has been made can seem unstable, most of all where that element is among its competing phases. In our tests, the formation energies of CoSb, Co₂P, Zr₂Co, HfCo₂, FeGe, FeSi and Cr₃Si lay about 0.1 to 0.2 eV per atom above measured ones, but those of Pt's alloys with Cr or Fe (CrPt₃, FePt, FePt₃ and Fe₃Pt) lay about as far below.", "r²SCAN can give a metal moments that are too large, or that the real one lacks, and can choose the wrong order.", "r²SCAN's large moments on Cr made several metals' volumes over 5% too large in our tests."], "structure": {"cell": {"a": 6.789, "b": 3.791, "c": 8.035}, "sites": [["Zr", "4c", 0.0346, 0.25, 0.1706], ["Cr", "4c", 0.1296, 0.25, 0.5575], ["Ge", "4c", 0.2591, 0.25, 0.8627]], "relaxed_in": "r²SCAN", "before_relaxation": {"source": "a calculated one from the Alexandria database", "space_group": "Pnma", "cell": {"a": 6.789, "b": 3.636, "c": 7.988}, "sites": [["Zr", "4c", 0.0467, 0.25, 0.1681], ["Cr", "4c", 0.1106, 0.25, 0.5485], ["Ge", "4c", 0.2517, 0.25, 0.8595]]}}, "values": {"formation_energy_eV_per_atom": -0.581, "energy_above_hull_meV_per_atom": 22, "cohesive_energy_eV_per_atom": 4.93, "band_gap_eV": 0.0, "states_at_fermi_level_per_eV_per_atom": 0.6, "unenhanced_sommerfeld_coefficient_mJ_per_K2_per_mol_of_atoms": 1.42, "density_g_per_cm3": 6.93, "volume_Å3_per_atom": 17.23, "magnetic_order": "antiferromagnetic", "kind_of_order_is_decided_in_this_method": true, "net_moment_μB_per_formula_unit": 0.0, "dimensions_of_bonding": 3, "is_polar": false, "nearest_neighbours_Å": {"Cr–Ge": 2.57, "Zr–Ge": 2.76}, "neighbours": {"Zr": "5 Ge (2 at 2.76, 2 at 2.82 and 1 at 2.91 Å), 6 Cr (4 at 3.10, 1 at 3.18 and 1 at 3.30 Å) and 4 Zr (2 at 3.37 and 2 at 3.63 Å)", "Cr": "4 Ge (2 at 2.57, 1 at 2.60 and 1 at 2.61 Å), 2 Cr at 2.75 Å and 6 Zr (4 at 3.10, 1 at 3.18 and 1 at 3.30 Å)", "Ge": "4 Cr (2 at 2.57, 1 at 2.60 and 1 at 2.61 Å) and 5 Zr (2 at 2.76, 2 at 2.82 and 1 at 2.91 Å)"}, "shortest_distances_of_other_pairs_Å": {"Ge–Ge": 3.79}, "lowest_mixture_of_other_formulas": [{"formula": "ZrGe", "space_group": "Pnma", "share_of_atoms": 0.667, "formation_energy_eV_per_atom": -0.875, "structure_is_from": "the Materials Project"}, {"formula": "Cr", "share_of_atoms": 0.333}], "energy_above_that_mixture_meV_per_atom": 2}, "notes_on_the_results": {"notes": ["The crystal lies 22 meV per atom above another structure of this formula, one built by analogy with a form of ZrVGe, in space group I4/mmm. That structure has a formation energy of −0.603 eV per atom and 17.3 Å³ per atom, and is listed with 6 atoms in its primitive cell. On its own mesh of k-points, that structure's gap is zero in r²SCAN.", "The relaxed crystal is itself among the listed phases, one built by analogy with a form of ZrMnGe."]}, "run_times": {"relaxation_and_ground_state": ["The learned potential PET-OMat, first guess at the structure, which DFT may not use (12 atoms): 11 s on 4 vCPUs (AMD EPYC).", "r²SCAN single point (12 atoms, 54 k-points, spin-polarised): 14 s on 4 vCPUs (AMD EPYC).", "r²SCAN single point, 17 runs (spin-polarised): from 11 s (12 atoms, 224 k-points, light settings) to 39 s (24 atoms, 5×5×5 k-mesh, light settings) on 16 vCPUs (AMD EPYC), summing to 5.5 min.", "r²SCAN relaxation, 4 runs (spin-polarised): from 26 s (12 atoms, 168 k-points, 6 steps) to 45 s (12 atoms, 200 k-points, 10 steps) on 16 vCPUs (AMD EPYC), summing to 2.4 min.", "r²SCAN single point with band energies (12 atoms, 420 k-points, bands at 210 k-points, spin-polarised): 64 s on 16 vCPUs (AMD EPYC).", "Together these used 2.4 vCPU-hours."]}}